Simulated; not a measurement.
{"formula": "Co2RhSi2", "space_group": "P4/mbm", "property": "relaxed structure and formation energy", "method": {"name": "r²SCAN", "program": "dft", "known_error": "On magnetic metals in our tests, it missed measured formation enthalpies by 0.08 eV per atom and volumes by 2% on average. Its competing phases and elements may have used any of our builds. Put on one zero, their energies agreed within 0.13 meV per atom in nine of ten, but about one magnetic run in fifty ended in another state."}, "notes": ["A learned potential took the relaxation's first steps, and DFT finished it. No distortion of lower symmetry was looked for, except any that an order of spins or orbitals brings, so the crystal may be unstable against one.", "The hull is built from a list of measured and predicted phases of these elements, in the same method. Most of those were relaxed by a learned potential and then loosely by DFT, which in a few left the potential's cell as it was.", "In our tests the cohesive energies of 22 transition metals missed by 0.4 eV per atom on average, and a compound carries its elements' errors in proportion.", "The states at the Fermi level are averaged over about 0.1 eV.", "The formation energy is relative to ferromagnetic fcc Co (lower in r²SCAN than its usual form), fcc Rh and diamond Si.", "Our list of phases has no other structure of this formula, so none was compared.", "r²SCAN puts the magnetic metals Cr, Fe and Co too low in energy beside many of their compounds, so one that has been made can seem unstable, most of all where that element is among its competing phases. In our tests, the formation energies of CoSb, Co₂P, Zr₂Co, HfCo₂, FeGe, FeSi and Cr₃Si lay about 0.1 to 0.2 eV per atom above measured ones, but those of Pt's alloys with Cr or Fe (CrPt₃, FePt, FePt₃ and Fe₃Pt) lay about as far below.", "r²SCAN can give a metal moments that are too large, or that the real one lacks, and can choose the wrong order."], "values": {"formation_energy_eV_per_atom": -0.412, "energy_above_hull_meV_per_atom": 129, "cohesive_energy_eV_per_atom": 5.26, "band_gap_eV": 0.0, "states_at_fermi_level_per_eV_per_atom": 0.64, "unenhanced_sommerfeld_coefficient_mJ_per_K2_per_mol_of_atoms": 1.5, "density_g_per_cm3": 8.11, "volume_Å3_per_atom": 11.34, "magnetic_order": "antiferromagnetic", "kind_of_order_is_decided_in_this_method": true, "net_moment_μB_per_formula_unit": 0.0, "dimensions_of_bonding": 3, "is_polar": false, "nearest_neighbours_Å": {"Co–Si": 2.32, "Rh–Si": 2.49}, "neighbours": {"Co": "6 Si (2 at 2.32 and 4 at 2.34 Å), 3 Co (2 at 2.66 and 1 at 2.67 Å) and 4 Rh at 2.84 Å", "Rh": "4 Si at 2.49 Å, 2 Rh at 2.66 Å and 8 Co at 2.84 Å", "Si": "6 Co (2 at 2.32 and 4 at 2.34 Å), 2 Rh at 2.49 Å and 2 Si at 2.66 Å"}, "lowest_mixture_of_other_formulas": [{"formula": "CoSi", "space_group": "P2_13", "share_of_atoms": 0.4, "formation_energy_eV_per_atom": -0.479, "structure_is_from": "the Materials Project"}, {"formula": "Rh3Si2", "space_group": "P-3m1", "share_of_atoms": 0.333, "formation_energy_eV_per_atom": -0.858, "structure_is_from": "the Materials Project"}, {"formula": "Co3Si", "space_group": "Fm-3m", "share_of_atoms": 0.267, "formation_energy_eV_per_atom": -0.24, "structure_is_by_analogy": true}], "energy_above_that_mixture_meV_per_atom": 129}, "structure": {"cell": {"a": 6.536, "c": 2.656}, "sites": [["Co", "4g", 0.1442, 0.6442, 0], ["Rh", "2b", 0, 0, 0.5], ["Si", "4h", 0.3501, 0.8501, 0.5]], "relaxed_in": "r²SCAN", "before_relaxation": {"source": "a calculated one from the Alexandria database", "space_group": "P4/mbm", "cell": {"a": 6.6, "c": 2.674}, "sites": [["Co", "4g", 0.1432, 0.6432, 0], ["Rh", "2b", 0, 0, 0.5], ["Si", "4h", 0.3483, 0.8483, 0.5]]}}, "run_times": {"relaxation_and_ground_state": ["The learned potential PET-OMat, first guess at the structure, which DFT may not use (10 atoms): 10 s on 4 vCPUs (AMD EPYC).", "r²SCAN single point, 11 runs (10 atoms): from 12 s (400 k-points, light settings) to 45 s (400 k-points, spin-polarised, light settings) on 4 vCPUs, summing to 4.6 min.", "r²SCAN single point, 17 runs (spin-polarised): from 9 s (10 atoms, 400 k-points, light settings) to 36 s (20 atoms, 384 k-points) on 16 vCPUs, summing to 4.8 min.", "r²SCAN relaxation, 2 runs (spin-polarised, 6 steps): 14 s (10 atoms, 350 k-points) and 47 s (20 atoms, 160 k-points) on 16 vCPUs (AMD EPYC).", "r²SCAN single point with band energies (10 atoms, 792 k-points, bands at 310 k-points, spin-polarised): 15 s on 16 vCPUs (AMD EPYC).", "Together these used 1.9 vCPU-hours."]}}